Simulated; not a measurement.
{"formula": "CaIr2O6", "space_group": "Pnma", "property": "a calculation that gave no result", "of": {"calculation": "the phonons' Boltzmann equation", "settings": {"functional": "r2SCAN", "temperature": 300, "grain": 100}}, "method": {"name": "the phonons' Boltzmann equation, for the crystal as relaxed in r²SCAN", "program": "our DFT code"}, "notes": ["The remaining notes are on the crystal's structure and ground state.", "Without a U, r²SCAN can turn an insulating oxide or halide with moments into a metal.", "The magnetic orders were compared without spin–orbit coupling, which is strong on Ir, and can change which is lowest.", "r²SCAN can give a metal moments that are too large, or that the real one lacks, and can choose the wrong order."], "caution": "Some of these results are doubtful; see the notes after them.", "structure": {"cell": {"a": 10.926, "b": 7.276, "c": 5.285}, "sites": [["Ca", "4c", 0.0454, 0.25, 0.0398], ["Ir", "8d", 0.1386, 0.5013, 0.5593], ["O", "4c", 0.1461, 0.25, 0.4345], ["O", "4c", 0.3738, 0.25, 0.1861], ["O", "8d", 0.0237, 0.5428, 0.2731], ["O", "8d", 0.2143, 0.0653, 0.8777]], "relaxed_in": "r²SCAN", "starting_structure": "a guess, made by putting other elements into another crystal's structure, and relaxing or resizing it with learned potentials"}, "ground_state": {"method": "r²SCAN", "program": "our DFT code", "energy_above_hull_meV_per_atom": 4, "magnetic_order": "antiferromagnetic"}, "notes_on_the_results": {"notes": ["Those differ slightly, which adds to the error of any difference between the runs, and can by itself fail a check.", "The conductivity isn't settled, since in 2 of the first 2 pairs of displaced supercells the electrons settled with other magnetic moments than the crystal's at rest. The supercells have other k-points and another smearing than the ground state, which can change a metal's moments too.", "The remaining notes are on the crystal's structure and ground state.", "An estimate puts this formula's other structure higher. It rests on a stored DFT result in VASP's r²SCAN, shifted by a fit to the scale of our DFT code's r²SCAN. Only the shift depends on a structure that a learned potential relaxed.", "Spin–orbit coupling takes the ground state's density of states at the Fermi level from 0.28 to 0.50 per eV per atom.", "By the formula's charges, its Ir has four 5d electrons, and in an octahedron spin–orbit coupling usually leaves such an ion with no moment (J = 0). So the real crystal may well have no moments on Ir, and no order of them. In our tests K₂OsBr₆ and Ba₂YIrO₆ kept their moments even with the coupling, though both are really non-magnetic (Warzanowski et al., doi:10.1103/PhysRevB.108.125120, 2023; and Hammerath et al., arXiv:1707.06027, 2017).", "Spin–orbit coupling takes the ground state's largest spin moment from 0.58 to 0.34 μB."]}, "run_times": {"this_calculation": ["Drawing of randomly displaced supercells: 3 s on 4 vCPUs (AMD EPYC).", "Our DFT code, r²SCAN single point, with its SCF unconverged (180 atoms, 12 k-points, spin-polarised): 6.4 h on 16 vCPUs (AMD EPYC).", "Our DFT code, r²SCAN single point (180 atoms, 12 k-points, spin-polarised): 7.5 h on 32 vCPUs (Intel Xeon).", "Our DFT code, r²SCAN single point, 3 runs (spin-polarised): from 2.3 min (108 atoms, 18 k-points) to 6.5 min (180 atoms, 12 k-points) on 16 vCPUs (AMD EPYC), summing to 11 min.", "Together these used 346 vCPU-hours."]}}